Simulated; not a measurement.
{"formula": "K3FeO4", "space_group": "Pnma", "property": "effective masses", "method": {"name": "r²SCAN+U without spin–orbit coupling or phonons, as the bare bands' conductivity masses, averaged over each edge's carriers at 300 K", "program": "The DFT code and BoltzTraP2 26.3.1"}, "notes": ["A carrier's mass is the harmonic mean over directions.", "The distance to the next band is the least at one k-point, among the states within 0.1 eV of the edge.", "A density-of-states mass is that of one band with both spins which would hold as many carriers.", "The moments are held in their order, which a real crystal may have lost at 300 K. Another order, even of nearly the same energy, can halve or double a heavy mass.", "Values are capped at 50 mₑ. A heavier mass is only rough, and the interpolation's noise can make it far too light.", "These masses can depend strongly on the U, and with the same U two codes differed by a quarter in one of our tests. Real carriers in such a crystal may hop as small polarons, which are left out.", "The remaining notes are on the crystal's structure and ground state.", "In our tests on oxides, the gap in r²SCAN with a U missed measured ones by 0.5 eV on average, and was about as often too wide as too narrow.", "r²SCAN+U can choose the wrong magnetic order, or give one to a crystal that really has none."], "caution": "Some of these results are doubtful; see the notes after them.", "structure": {"cell": {"a": 7.643, "b": 9.036, "c": 7.786}, "sites": [["K", "4c", 0.1703, 0.25, 0.0571], ["K", "8d", 0.0355, 0.5354, 0.2807], ["Fe", "4c", 0.2269, 0.25, 0.5079], ["O", "4c", 0.0216, 0.25, 0.4233], ["O", "4c", 0.214, 0.25, 0.7255], ["O", "8d", 0.185, 0.5786, 0.9581]], "relaxed_in": "r²SCAN+U (U = 2.5 eV on Fe)", "starting_structure": "a measured one from the Crystallography Open Database"}, "values": {"electron_mass_mₑ": 18, "electron_masses_by_direction_mₑ": {"along b": 7.1, "along c": 46, "along a": "over 50"}, "electron_density_of_states_mass_mₑ": 9.7, "effective_density_of_conduction_states_at_300_K_per_cm3": 7.6e+20, "conduction_bottom_at": "Γ", "distance_to_the_next_conduction_band_of_its_spin_eV": 0.0, "distance_to_the_conduction_bottom_of_the_other_spin_eV": 1.22, "hole_mass_mₑ": 2.9, "hole_masses_by_direction_mₑ": {"along b": 1.2, "along c": 6.0, "along a": 20}, "hole_density_of_states_mass_mₑ": 2.9, "effective_density_of_valence_states_at_300_K_per_cm3": 1.2e+20, "valence_top_at": "Γ", "distance_to_the_next_valence_band_of_its_spin_eV": 0.0, "distance_to_the_valence_top_of_the_other_spin_eV": 1.19}, "ground_state": {"method": "r²SCAN+U", "program": "dft", "energy_above_hull_meV_per_atom": 3, "magnetic_order": "ferromagnetic", "kind_of_order_is_decided_in_this_method": false}, "notes_on_the_results": {"notes": ["Electrons, whose edge lies at Γ: 7.14 mₑ along b, 46.4 along c and 160 along a, with a harmonic mean of 17.9. Their density-of-states mass, that of one band with both spins which would hold as many carriers as all their valleys do, is 9.74 mₑ. At the edge's own wavevector, the next band of its spin lies 0.02 eV higher. Among the states within 0.1 eV of the edge, that vertical distance falls to zero. The other spin's edge lies about 1.22 eV higher.", "The gap of these bands, 0.69 eV, is well under HSE06's, 2.05, but HSE06 can overstate the gaps of such compounds, so either may be the nearer.", "The remaining notes are on the crystal's structure and ground state.", "The magnetic order is undecided, since the lowest states are too close to rank with confidence.", "The gap depends on the order: in r²SCAN+U and on the same k-points, another state, with opposed spins and no net moment, has a gap that is 0.13 eV wider."], "on_the_method": {"known_error": "We have no test on magnets or on bands as narrow as its electrons', whose masses depend strongly on the functional and the U, and whose real carriers often hop as small polarons."}}, "run_times": {"this_property": ["r²SCAN+U single point with band energies, 5 runs (32 atoms, 96 k-points, spin-polarised): from 49 s (bands at 26 k-points) to 3.4 min (bands at 320 k-points) on 16 vCPUs, summing to 10 min.", "BoltzTraP2, band interpolation and Boltzmann transport (32 atoms, 10 bands, 357 irreducible k-points): 5 s on 4 vCPUs (AMD EPYC).", "Together these used 2.7 vCPU-hours."]}}